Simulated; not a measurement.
{"formula": "KB3SeO7", "space_group": "P2_1/c", "property": "effective masses", "method": {"name": "r²SCAN without spin–orbit coupling or phonons, as the bare bands' conductivity masses, averaged over each edge's carriers at 300 K", "program": "The DFT code and BoltzTraP2 26.3.1"}, "notes": ["A carrier's mass is the harmonic mean over directions.", "The distance to the next band is the least at one k-point, among the states within 0.1 eV of the edge.", "Values are capped at 50 mₑ. A heavier mass is only rough, and the interpolation's noise can make it far too light.", "Coordinates of k are in the reciprocal axes of the conventional cell.", "The remaining notes are on the crystal's structure and ground state.", "The gap in r²SCAN is typically 20 to 30% too narrow, by our tests."], "caution": "Some of these results are doubtful; see the notes after them.", "values": {"electron_mass_mₑ": 8.1, "electron_masses_by_direction_mₑ": {"at 3° from a": 2.9, "at 3° from the normal to the ab plane": 38, "along b": "over 50"}, "electron_density_of_states_mass_mₑ": 9.4, "effective_density_of_conduction_states_at_300_K_per_cm3": 7.3e+20, "conduction_bottom_at": "zone-boundary point k = (0.5, 0, −0.5)", "distance_to_the_next_conduction_band_eV": 0.0, "hole_mass_mₑ": 9.2, "hole_masses_by_direction_mₑ": {"at 23° from [101]": 4.2, "at 11° from [10−1]": 13, "along b": "over 50"}, "hole_density_of_states_mass_mₑ": 11, "effective_density_of_valence_states_at_300_K_per_cm3": 8.6e+20, "valence_top_at": "near k = (0.43, 0, −0.32)", "distance_to_the_next_valence_band_eV": 0.0}, "structure": {"cell": {"a": 4.6, "b": 17.814, "c": 8.664, "beta": 96.47}, "sites": [["K", "4e", 0.1643, 0.1045, 0.423], ["B", "4e", 0.0291, 0.6886, 0.5176], ["B", "4e", 0.028, 0.7374, 0.7747], ["B", "4e", 0.2004, 0.6084, 0.7416], ["Se", "4e", 0.31, 0.0196, 0.8082], ["O", "4e", 0.0149, 0.1995, 0.1402], ["O", "4e", 0.0372, 0.246, 0.8847], ["O", "4e", 0.0378, 0.5408, 0.787], ["O", "4e", 0.1305, 0.622, 0.575], ["O", "4e", 0.1352, 0.6725, 0.8371], ["O", "4e", 0.3771, 0.5556, 0.2112], ["O", "4e", 0.4853, 0.0929, 0.7168]], "relaxed_in": "r²SCAN", "starting_structure": "a calculated one from the Materials Project"}, "ground_state": {"method": "r²SCAN", "program": "dft", "energy_above_hull_meV_per_atom": 0, "magnetic_order": "none"}, "notes_on_the_results": {"notes": ["Electrons, whose edge lies at the zone-boundary point k = (0.5, 0, −0.5): 2.91 mₑ at 3° from a, 38.4 at 3° from the normal to the ab plane and 870 along b, with a harmonic mean of 8.09. Their density-of-states mass, with all bands and valleys, is 9.44 mₑ. Two bands meet at the edge, to within 5 meV.", "The valence band comes within 0.02 eV of its top at the zone-boundary point k = (0.5, 0, −0.5) too.", "Holes, whose edge lies at a point near k = (0.43, 0, −0.32): 4.15 mₑ at 23° from [101], 12.6 at 11° from [10−1] and 140 along b, with a harmonic mean of 9.15. Their band comes within 0.02 eV of that edge at the zone-boundary point k = (0.5, 0, −0.5), where the gap counts as direct. Their density-of-states mass, with all bands and valleys, is 10.6 mₑ. At the edge's own wavevector, the next band lies 0.01 eV lower. Among the states within 0.1 eV of the edge, that vertical distance falls to zero."], "on_the_method": {"known_error": "We have no test on bands as narrow as its electrons' and holes', whose masses depend strongly on the functional, and whose real carriers often hop as small polarons."}}, "run_times": {"this_property": ["r²SCAN single point with band energies, 6 runs (48 atoms, 18 k-points): from 12 s (bands at 2 k-points) to 2.2 min (bands at 320 k-points) on 16 vCPUs (AMD EPYC), summing to 6.5 min.", "BoltzTraP2, band interpolation and Boltzmann transport (48 atoms, 8 bands, 237 irreducible k-points): 4 s on 4 vCPUs (Intel Xeon).", "Together these used 1.7 vCPU-hours."]}}